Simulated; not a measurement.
{"formula": "Fe2CoNi8", "space_group": "C2/m", "property": "Bader charges", "method": {"name": "r²SCAN, with Bader's analysis of the density", "program": "our DFT code", "known_error": "In our tests on over 100 crystals, our DFT code's and VASP's mean charges of an element differed by 0.01 e in the median, and by about 0.3 e at most, in perchlorates, where our DFT code's match a calculation with all the electrons."}, "notes": ["Sites are numbered by element in the order of the structure's list, and are given only where an element's atoms differ by 0.05 e or more.", "A Bader charge is not an oxidation state: in a salt it's usually smaller, and in an alloy it also counts how the atoms share the space.", "Our own script averages the atoms' charges, and gives any maximum of the density on a bond between two like atoms of a non-metal or metalloid to those atoms.", "Electrons between the atoms, as in an electride, count as an atom's unless the density has a maximum there.", "The remaining notes are on the crystal's structure and ground state.", "r²SCAN puts the magnetic metals Cr, Fe and Co too low in energy beside many of their compounds, so one that has been made can seem unstable, most of all where that element is among its competing phases.", "r²SCAN can give a metal moments that are too large, or that the real one lacks, and can choose the wrong order."], "values": {"mean_charges_e": {"Fe": 0.47, "Co": 0.06, "Ni": -0.13}, "charges_of_unlike_sites_e": {"Ni1": -0.1, "Ni2": -0.16, "Ni3": -0.12, "Ni4": -0.12}, "mean_basin_volumes_Å3": {"Fe": 10.1, "Co": 10.7, "Ni": 10.9}}, "structure": {"cell": {"a": 12.636, "b": 3.495, "c": 5.56, "beta": 105.43}, "sites": [["Fe", "4i", 0.3644, 0, 0.819], ["Co", "2a", 0, 0, 0], ["Ni", "4i", 0.0898, 0, 0.4533], ["Ni", "4i", 0.1816, 0, 0.9059], ["Ni", "4i", 0.2723, 0, 0.3637], ["Ni", "4i", 0.4541, 0, 0.2727]], "relaxed_in": "r²SCAN", "starting_structure": "a calculated one from the Alexandria database"}, "ground_state": {"method": "r²SCAN", "program": "our DFT code", "energy_above_hull_meV_per_atom": 33, "magnetic_order": "ferromagnetic"}, "run_times": {"this_property": ["Our DFT code, r²SCAN single point with Bader charges (11 atoms, 800 k-points, spin-polarised): 90 s on 16 vCPUs (AMD EPYC)."]}}